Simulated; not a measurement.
{"formula": "C8H12Cl6N6O2Sn", "space_group": "P-1", "property": "refractive index and optical absorption", "method": {"name": "r²SCAN+rVV10 by independent particles, moved to HSE06's gap, without excitons, local fields, phonons or spin–orbit coupling", "program": "dft", "known_error": "In our tests on three crystals of molecules or rare-gas atoms the refractive index was 6 to 9% too high, partly because their relaxed cells are denser than the measured ones."}, "notes": ["Local fields, which are strong in a molecule or a molecular ion, would lower the index most along its bonds, and can halve the birefringence, though they hardly changed a carbonate's.", "The onsets rest on HSE06's gap, which is too narrow in such crystals, and leave out excitons, which lower a real edge and so take back much of that error, or reverse it. In our two tests, that gap lay 0.3 and 0.4 eV above the measured edge of absorption.", "Coordinates of k are in the reciprocal axes of the conventional cell.", "The remaining notes are on the crystal's structure and ground state.", "In a crystal of molecules, the gap in r²SCAN+rVV10 was typically 35 to 45% narrower than by G₀W₀ in our tests."], "structure": {"cell": {"a": 6.862, "b": 6.942, "c": 9.144, "alpha": 100.68, "beta": 98.1, "gamma": 90.96}, "sites": [["Sn", "1a", 0, 0, 0], ["C", "2i", 0.0357, 0.664, 0.4095], ["C", "2i", 0.3309, 0.8149, 0.5616], ["C", "2i", 0.3538, 0.6043, 0.3281], ["C", "2i", 0.4459, 0.7275, 0.4619], ["O", "2i", 0.1419, 0.3715, 0.6088], ["N", "2i", 0.1326, 0.7873, 0.5343], ["N", "2i", 0.1544, 0.5805, 0.3074], ["N", "2i", 0.4548, 0.5117, 0.2265], ["H", "2i", 0.0465, 0.8461, 0.6127], ["H", "2i", 0.0795, 0.4923, 0.2129], ["H", "2i", 0.39, 0.9092, 0.6674], ["H", "2i", 0.3897, 0.419, 0.1323], ["H", "2i", 0.3958, 0.2533, 0.5173], ["H", "2i", 0.3961, 0.4694, 0.7553], ["Cl", "2i", 0.1635, 0.6906, 0.943], ["Cl", "2i", 0.1917, 0.0652, 0.2538], ["Cl", "2i", 0.2615, 0.1674, 0.9105]], "relaxed_in": "r²SCAN+rVV10", "starting_structure": "a measured one from the Crystallography Open Database"}, "values": {"refractive_index_at_long_wavelengths": 1.79, "electronic_permittivity": 3.21, "refractive_index_at_589_nm": 1.83, "refractive_index_at_589_nm_by_polarisation": {"at 31° from b": 1.65, "at 51° from a": 1.85, "at 39° from a": 1.98}, "birefringence_at_long_wavelengths": 0.292, "birefringence_at_589_nm": 0.333, "abbe_number": 25, "onset_of_direct_absorption_at_1_per_μm_eV": 4.06, "onset_above_band_gap_eV": 0.11, "onset_of_direct_absorption_at_10_per_μm_eV": 4.41, "direct_absorption_at_589_nm_per_μm": 0, "efficiency_of_an_ideal_solar_cell_0.5_μm_thick_by_direct_absorption_percent": 0.0}, "ground_state": {"method": "r²SCAN+rVV10", "program": "dft", "energy_above_hull_meV_per_atom": 92, "magnetic_order": "none"}, "notes_on_the_results": {"notes": ["Every transition is moved up by 0.78 eV, which makes the least direct gap 4.06 eV, as in HSE06. The band gap in HSE06 is 3.95 eV, and without phonons nothing is absorbed between the two.", "The transition across r²SCAN+rVV10's least direct gap, at a point near k = (0.27, 0.07, 0.06), is weak: its Kane energy 2|p|²/m is 0.04 eV, as a mean over polarisations. The first transition at that point whose mean Kane energy is 1 eV or more lies 0.45 eV higher.", "Some polarisation reaches 1 per μm at 4.06 eV, and at 4.43 eV all of them do, a spread of 0.38 eV. The first polarisation lies at 39° from a and the last at 41° from a, 76° apart. In between, the strongest absorption falls back to 1.7 per μm, at 4.20 eV.", "Up to 11 eV, the mean ε₂, smoothed by 0.1 eV, has peaks of 2.7 at 5.0 eV, 1.9 at 5.9 eV, 4.7 at 7.5 eV and 3.8 at 9.4 eV."]}, "run_times": {"this_property": ["HSE06 single point with band energies (35 atoms, 18 k-points, bands at 7 k-points): 47 s on 16 vCPUs (Intel Xeon).", "r²SCAN+rVV10 single point with independent-particle optics (35 atoms, 40 k-points, 167 bands, k·p interpolation between the k-points): 25 s on 16 vCPUs (Intel Xeon).", "r²SCAN+rVV10 single point with independent-particle optics (35 atoms, 40 k-points, 1 k-point for the optics, 53 empty bands): 22 s on 16 vCPUs (Intel Xeon).", "Together these used 25 vCPU-minutes."]}}